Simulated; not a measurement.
{"series": "The Si vacancy on YSi (CrB type)", "what_changes": "the face", "about": "These values are gathered from the members' own records, and the series may have further members that aren't given here. A pair of members is compared in the methods that have both. The methods disagree on it if two put it in opposite orders, each by more than any stated margin, and it's otherwise too close to tell if one is within that margin. Signs are counted likewise. A percentage is null where the mean size is within the margin. Agreement between methods doesn't show that they're right.", "quantities": [{"quantity": "its migration barrier in the easiest direction, in eV", "methods_and_checks": ["Plane-wave DFT, on the structures of each member's meta-GGA, which began from a learned potential's search. PBEsol and RPBE are single points. A migration barrier is the highest saddle of the lowest route found on which the defect advances without end, over the lowest form that has the same atoms, which needn't lie on that route. The faces are bare and relaxed, and are ideal cuts unless a note says otherwise. A plane's energy here is the mean of an ideal cut's two sides, so a single face of another plane can be lower. This method missed its lab check. The main method differed from 11 measured barriers of a metal's own adatom, on faces of Al, Cu, Ir, Rh and W, by 22% on average (9 too high), and gave no value for 1 more. Our limit for passing is 20%. Vacancies, formation energies and compounds' faces are unchecked."], "members": [{"member": "(001)"}, {"member": "(010)", "note": "Its cell has 64 sites. The search found other magnetic states, lower by up to 0.14 eV in r²SCAN and 0.09 eV in RPBE. Their energies are used, but their structures weren't relaxed again. r²SCAN tends to overstate metals' magnetism. In r²SCAN the Si adatom on (010) forms for under 0.15 eV, so in equilibrium this face wouldn't stay as it was cut.", "r²SCAN": 2.65, "PBEsol": 2.76, "RPBE": 2.5}, {"member": "(110)"}]}, {"quantity": "its activation energy in the easiest direction, with its effective formation from the bulk at the exact composition, in eV", "methods_and_checks": ["Plane-wave DFT, on the structures of each member's meta-GGA, which began from a learned potential's search. PBEsol and RPBE are single points. A migration barrier is the highest saddle of the lowest route found on which the defect advances without end, over the lowest form that has the same atoms, which needn't lie on that route. The faces are bare and relaxed, and are ideal cuts unless a note says otherwise. A plane's energy here is the mean of an ideal cut's two sides, so a single face of another plane can be lower. This method missed its lab check. The main method differed from 11 measured barriers of a metal's own adatom, on faces of Al, Cu, Ir, Rh and W, by 22% on average (9 too high), and gave no value for 1 more. Our limit for passing is 20%. Vacancies, formation energies and compounds' faces are unchecked."], "members": [{"member": "(001)"}, {"member": "(010)", "note": "Its cell has 64 sites. The search found other magnetic states, lower by up to 0.14 eV in r²SCAN and 0.09 eV in RPBE. Their energies are used, but their structures weren't relaxed again. r²SCAN tends to overstate metals' magnetism. In r²SCAN the Si adatom on (010) forms for under 0.15 eV, so in equilibrium this face wouldn't stay as it was cut.", "r²SCAN": 4.3, "PBEsol": 4.67, "RPBE": 4.07}, {"member": "(110)"}]}]}